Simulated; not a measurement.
{"formula": "GeSi7O16", "space_group": "P3_121", "property": "vacancy", "of": {"defect": "Si vacancy", "charge": 0}, "method": {"name": "r²SCAN supercell, relaxed in a fixed cell", "program": "dft", "known_error": "In 25 pure metals the vacancy's energy was 0.3 eV from the measured one on average and up to 1.1 eV off, and five vacancies other than O's in compounds with a gap were 0.2 to 1.1 eV too low; no alloy or metallic compound was checked, and of magnetic compounds only two oxides, whose O vacancies were 0.3 and 0.9 eV too high."}, "notes": ["Only the neutral defect was calculated, though in a crystal with a gap a charged one may cost less.", "An element's sites are numbered in the order in which the structure lists them.", "The remaining notes are on the crystal's structure and ground state.", "The gap in r²SCAN is typically 20 to 30% too narrow, by our tests."], "structure": {"cell": {"a": 9.863, "c": 10.869}, "sites": [["Ge", "3a", 0.2342, 0, "1/3"], ["Si", "3a", 0.7353, 0, "1/3"], ["Si", "3b", 0.236, 0, "5/6"], ["Si", "3b", 0.7286, 0, "5/6"], ["Si", "6c", 0.2319, 0.5015, 0.3364], ["Si", "6c", 0.2345, 0.501, 0.8372], ["O", "6c", 0.0569, 0.8515, 0.28], ["O", "6c", 0.0657, 0.3689, 0.7857], ["O", "6c", 0.0721, 0.3667, 0.2747], ["O", "6c", 0.0735, 0.8663, 0.7739], ["O", "6c", 0.1336, 0.7057, 0.6092], ["O", "6c", 0.1417, 0.7081, 0.1136], ["O", "6c", 0.2057, 0.6379, 0.3937], ["O", "6c", 0.2106, 0.6373, 0.8961]], "relaxed_in": "r²SCAN", "starting_structure": "an ordered model of a disordered alloy, made by putting other elements into a structure from the Materials Project or the Crystallography Open Database and relaxing it with the learned potential PET-OMat"}, "values": {"formation_energy_with_its_atom_put_in_its_element_eV": null, "element_as": null, "change_of_net_moment_muB": null}, "ground_state": {"method": "r²SCAN", "program": "dft", "energy_above_hull_meV_per_atom": 13, "magnetic_order": "none"}, "notes_on_the_results": {"notes": ["Its energy isn't settled. Of the 28 atoms over 5.0 Å away, it moves 3 by more than the 0.5 Å that is allowed. The largest such move is O's 1.16 Å, so the supercell may be too small for it, or the crystal unstable. In a supercell of 72 atoms that repeats every 9.9 Å, the calculation gave 13.85 eV for the vacancy on Si3, against Si (space group Fd-3m). A lone vacancy's energy in this crystal may be very different, so nothing here counts as a value. A learned potential (PET-OMat) gave DFT its first guess. 12 further starting structures for DFT, on two of the sites, had a new bond or two between the vacancy's anions. Those gave no clearly lower form."]}, "run_times": {"this_property": ["The learned potential PET-OMat, relaxations of a supercell with a vacancy (71 atoms, 5 defect positions): 3.7 min on 16 vCPUs (AMD EPYC).", "r²SCAN relaxation in a fixed cell, 20 runs (9 k-points): from 34 s (71 atoms, 10 steps) to 4.2 min (71 atoms, spin-polarised, 18 steps) on 16 vCPUs (AMD EPYC), summing to 23 min.", "r²SCAN single point, 39 runs: from 15 s (71 atoms, 9 k-points) to 42 s (71 atoms, 9 k-points, spin-polarised) on 16 vCPUs (AMD EPYC), summing to 19 min.", "r²SCAN single point (72 atoms, 9 k-points): 26 s on 4 vCPUs (AMD EPYC).", "Together these used 12 vCPU-hours.", "Its runs, timed or not, include those on the perfect crystal, but not any shared ones behind its element's energy."]}}